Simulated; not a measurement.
{"formula": "Pd3Te8", "space_group": "R-3", "property": "orbital make-up of the electronic states", "method": {"name": "r²SCAN+rVV10, with Löwdin's projections of the states", "program": "our DFT code", "known_error": "In our tests on 61 crystals, our DFT code and VASP agreed within 0.05 eV on a centre and 1 point on a share nine times in ten, but another choice of orbitals often changes a share by 10 to 60% of itself, and typically moves a centre by 0.1 eV, or by 0.3 for an early metal's d and 0.7 for a metal's p."}, "notes": ["Our DFT code projects the states on free atoms' orbitals, made orthogonal by Löwdin's method, and our own script averages over energy, so counts and shares are approximate.", "A shell's centre is the mean energy of the middle 80% of its filled states, over all its element's atoms, and its marks are the means around their 10% and 90% points. Its count includes its share of the bonds, so a formally empty shell has one too.", "Energies are from the Fermi level, and states are counted down to −12 eV, or −17 for Te 5s and Te 5p. A shell may have gaps between its marks, so its centre is a mean and needn't be a level. Weight in a distant band can pull a mark far out, and the centre too.", "Densities of states are of both spins, and are converged to about 5%, except beside narrow peaks and in dips. Those at the Fermi level are averaged over about 0.1 eV, so beside a steep edge they take in its tail.", "The rest of the states lies in shells that aren't named, such as most elements' outer s, or in no orbital, as between the atoms. Most metals' empty p shells aren't projected on, so their neighbours' counts and shares take in part of that weight.", "These states are calculated without spin–orbit coupling, which would split Te 5p."], "structure": {"cell": {"a": 9.449, "c": 10.738}, "sites": [["Pd", "9d", 0.5, 0, 0.5], ["Te", "6c", 0, 0, 0.1312], ["Te", "18f", -0.0012, 0.2416, 0.6009]], "relaxed_in": "r²SCAN+rVV10", "starting_structure": "a calculated one, made by putting other elements into a structure from the Materials Project or the Crystallography Open Database and relaxing it with the learned potential PET-OMat"}, "values": {"filled_shells": {"Pd 4d": {"electrons_per_atom": 9.2, "centre_eV": -3.66, "lower_mark_eV": -5.3, "upper_mark_eV": -2.1}, "Te 5s": {"electrons_per_atom": 1.9, "centre_eV": -11.77, "lower_mark_eV": -13.5, "upper_mark_eV": -6.6}, "Te 5p": {"electrons_per_atom": 4.1, "centre_eV": -3.65, "lower_mark_eV": -6.5, "upper_mark_eV": -1.0}}, "states_at_the_fermi_level_per_eV_per_atom": 0.47, "mean_states_per_eV_per_atom_in_ranges_from_the_fermi_level": {"−1.5 to 0 eV": 0.45, "−0.3 to 0 eV": 0.45, "0 to 0.3 eV": 0.52, "0 to 1.5 eV": 0.59}, "shares_at_the_fermi_level_percent": {"Te 5p": 71, "Pd 4d": 20, "Te 5s": 5, "the rest": 5}, "states_at_the_fermi_level_per_eV_per_atom_of_its_element": {"Pd 4d": 0.34, "Te 5s": 0.029, "Te 5p": 0.46}}, "ground_state": {"method": "r²SCAN+rVV10", "program": "our DFT code", "energy_above_hull_meV_per_atom": 33, "magnetic_order": "none"}, "notes_on_the_results": {"notes": ["Within 1.5 eV of the Fermi level the density of states, per eV and atom and averaged over about 0.1 eV, is highest (0.78) at +1.40 eV. Within 1.5 eV of the Fermi level it is lowest (0.40) at −0.90 eV."]}, "run_times": {"this_property": ["Our DFT code, r²SCAN+rVV10 single point with density of states (11 atoms, 6×6×6 k-mesh, 10×10×10 k-mesh for the density of states): 31 s on 16 vCPUs (AMD EPYC)."]}}